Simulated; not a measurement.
{"formula": "V6Ni16Si7", "space_group": "Fm-3m", "property": "magnetic ground state among collinear orders", "method": {"name": "r²SCAN", "program": "dft", "known_error": "On metals of V to Ni other than oxides and halides in our tests, it told rightly whether a magnet has a net moment or is an antiferromagnet in 82 of 96, made strong magnets' net moments 14% too large on average, and gave moments to 13 of 22 that have no magnetic order. Its competing phases and elements may have used one too. Put on one zero, their energies agreed within 0.13 meV per atom in nine of ten, but about one magnetic run in fifty ended in another state."}, "notes": ["The moments are spins alone, and a site's is that within a sphere whose radius is about 0.4 of its atom's shortest bond.", "A label such as Ni2 counts that element's sites, in the structure's order.", "Moments that are too large can reverse the polarisation's sign, as they do in iron.", "In our tests r²SCAN made most magnetic metals' net moments too large, a few by over half. A weak moment can be several times too large, and even a large one may not be real."], "caution": "Some of these results are doubtful; see the notes after them.", "values": {"magnetic_order": "ferrimagnetic", "kind_of_order_is_decided_in_this_method": true, "net_moment_μB_per_formula_unit": 3.5, "magnetisation_T": 0.12, "site_moments_μB": {"V": [1.62, -1.79], "Ni2": 0.05, "Si2": [0.0, -0.03]}, "spin_polarisation_at_fermi_level_percent": -4, "list_of_orders": [{"order": "the ground state's order (spins opposed in 2/3 of the V–V pairs at 3.06 Å and 2/3 at 4.71 Å)", "energy_meV_per_magnetic_atom": -70}, {"order": "spins opposed in half of the V–V pairs at 3.06 Å and half at 4.71 Å", "energy_meV_per_magnetic_atom": -44}, {"order": "spins opposed in none of the V–V pairs at 3.06 Å and 2/3 at 4.71 Å (1.3 μB on V)", "energy_meV_per_magnetic_atom": -25}, {"order": "spins opposed in none of the V–V pairs at 3.06 Å and half at 4.71 Å (1.3 μB on V)", "energy_meV_per_magnetic_atom": -25}, {"order": "parallel spins (1.2 μB on V)", "energy_meV_per_magnetic_atom": 0}]}, "structure": {"cell": {"a": 10.997}, "sites": [["V", "24e", 0.303, 0, 0], ["Ni", "32f", 0.117, 0.117, 0.117], ["Ni", "32f", 0.3324, 0.3324, 0.3324], ["Si", "4a", 0, 0, 0], ["Si", "24d", 0, 0.25, 0.25]], "relaxed_in": "r²SCAN", "starting_structure": "a calculated one from the Materials Project"}, "ground_state": {"method": "r²SCAN", "program": "dft", "energy_above_hull_meV_per_atom": 0}, "notes_on_the_results": {"notes": ["By their coarse meshes of k-points, the list's energies can be several meV off.", "The polarisation is averaged over about 0.1 eV, and is negative since it favours the minority spin.", "Spins are opposed in 2/3 of the V–V pairs at 3.06 Å and in none at 4.33 Å.", "This is the lowest state found from 20 collinear starts. The list's distances and energies, per V, are from rougher runs with fewer k-points, on one structure close to the final one. With the two compared states relaxed and with the full k-points, this state lies 30 meV per V below parallel spins. The list leaves out further states, from −21 up.", "By our own fit to the orders' energies, the couplings compete. So a non-collinear order, which this search leaves out, is likely to be lower.", "In its magnetic order, a distortion shifts atoms by up to 0.02 Å, which is averaged out in the structure that is given."]}}